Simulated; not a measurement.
{"formula": "Ca4SiP", "space_group": "I4_1/amd", "property": "orbital make-up of the electronic states", "method": {"name": "r²SCAN, with Löwdin's projections of the states", "program": "our DFT code", "known_error": "In our tests on 61 crystals, our DFT code and VASP agreed within 0.05 eV on a centre and 1 point on a share nine times in ten, but another choice of orbitals often changes a share by 10 to 60% of itself, and typically moves a centre by 0.1 eV, or by 0.3 for an early metal's d and 0.7 for a metal's p."}, "notes": ["Our DFT code projects the states on free atoms' orbitals, made orthogonal by Löwdin's method, and our own script averages over energy, so counts and shares are approximate.", "A shell's centre is the mean energy of the middle 80% of its filled states, over all its element's atoms, and its marks are the means around their 10% and 90% points. Its count includes its share of the bonds, so a formally empty shell has one too.", "Energies are from the Fermi level, and states are counted down to −17 eV. A shell may have gaps between its marks, so its centre is a mean and needn't be a level. Weight in a distant band can pull a mark far out, and the centre too.", "Densities of states are of both spins, and are converged to about 5%, except beside narrow peaks and in dips. Those at the Fermi level are averaged over about 0.1 eV, so beside a steep edge they take in its tail.", "The rest of the states lies in shells that aren't named, such as most elements' outer s, or in no orbital, as between the atoms. Most metals' empty p shells aren't projected on, so their neighbours' counts and shares take in part of that weight.", "The empty d shell of Ca is projected on for the shares, and not for the counts.", "The d shell of Ca is wide enough to take in part of the neighbours' states, so its weight at the Fermi level can be too high."], "structure": {"origin_choice": 2, "cell": {"a": 6.976, "c": 13.972}, "sites": [["Ca", "16f", 0.2503, 0, 0], ["Si", "4a", 0, 0.75, 0.125], ["P", "4b", 0, 0.25, 0.375]], "relaxed_in": "r²SCAN", "starting_structure": "a calculated one from the Alexandria database"}, "values": {"filled_shells": {"Si 3p": {"electrons_per_atom": 4.5, "centre_eV": -1.79, "lower_mark_eV": -2.7, "upper_mark_eV": -1.4}, "P 3p": {"electrons_per_atom": 4.9, "centre_eV": -3.14, "lower_mark_eV": -3.7, "upper_mark_eV": -2.1}}, "states_at_the_fermi_level_per_eV_per_atom": 0.43, "mean_states_per_eV_per_atom_in_ranges_from_the_fermi_level": {"−1.5 to 0 eV": 0.26, "−0.3 to 0 eV": 0.39, "0 to 0.3 eV": 0.4, "0 to 1.5 eV": 0.53}, "shares_at_the_fermi_level_percent": {"Ca 3d": 82, "Si 3p": 3, "P 3p": 1, "the rest": 14}, "states_at_the_fermi_level_per_eV_per_atom_of_its_element": {"Ca 3d": 0.52, "Si 3p": 0.067, "P 3p": 0.031}}, "ground_state": {"method": "r²SCAN", "program": "our DFT code", "energy_above_hull_meV_per_atom": 18, "magnetic_order": "none"}, "notes_on_the_results": {"notes": ["Within 1.5 eV of the Fermi level the density of states, per eV and atom and averaged over about 0.1 eV, is highest (1.22) at −1.45 eV. It stays above half of that from −2.23 to −1.32 eV, which reaches beyond those 1.5 eV. Unaveraged, it is under 0.002, as in a gap or a very light band, from about −1.28 to −0.68 eV."]}, "run_times": {"this_property": ["Our DFT code, r²SCAN single point with density of states, 2 runs (12 atoms, 6×6×6 k-mesh, 11×11×11 k-mesh for the density of states): 13 to 44 s each on 16 vCPUs.", "Of these, the runs added for the analysis of the shells (methods run: r²SCAN) used 3.5 vCPU-minutes.", "Of these, the runs added for the analysis of the Fermi level (methods run: r²SCAN) used 12 vCPU-minutes.", "A calculation may also rest on runs that weren't added for it."]}}